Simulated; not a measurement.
{"formula": "CdZnSe2", "space_group": "Cm", "property": "point defect", "of": {"defect": "Se on Cd's site", "site": ["Cd", "2a", 0, 0, 0]}, "method": {"name": "r²SCAN+rVV10 supercell at one k-point, searched from several starting structures in PBEsol, corrected for its size, and set against HSE06's band edges", "program": "VASP 6.6.1, with our DFT code for the band edges and the permittivity, and pydefect 0.10.1 for the correction", "known_error": "This sort of defect wasn't checked systematically, but donors' levels deeper than 0.1 eV were 0.4 eV from measured ones on average, and anion vacancies' 0.6 eV; formation energies were 0.5 eV off for Schottky and Frenkel pairs, nearly all in halides, and a like calculation of neutral oxygen vacancies was 0.8 eV off."}, "notes": ["Charges from +4 to −2 were calculated, in a supercell of 48 atoms whose images lie 11.0 Å apart. There, at one mean-value k-point, away from Γ, VASP relaxed 26 defect structures with PBEsol, and then, with r²SCAN+rVV10, the best at each charge that the defect held. A relaxation stops, often at its first step in the second functional, once it is predicted to gain under 4 meV more in the first or 8 meV in the second, and that gain is counted. One that runs out of steps may have up to 50 meV left. The size correction (after Kumagai and Oba) uses a static permittivity of 9.7 to 9.8 by axis. Of two sites it is on the one that is lowest at a charge of +4, by 0.04 eV in PBEsol. Its other charges were started only there, and on another site its levels may differ.", "The remaining notes are on the crystal's structure and ground state.", "The gap in r²SCAN+rVV10 is typically 20 to 30% too narrow, by our tests."], "caution": "Some of these results are doubtful; see the notes after them.", "values": {"host_band_gap_eV": 1.85, "stable_charges": [2, 1, 0, -1, -2], "transition_levels": [{"charges": "+2/+1", "above_valence_band_eV": 0.06, "below_conduction_band_eV": 1.79}, {"charges": "+1/0", "above_valence_band_eV": 0.47, "below_conduction_band_eV": 1.38}, {"charges": "0/-1", "above_valence_band_eV": 1.61, "below_conduction_band_eV": 0.23}, {"charges": "-1/-2", "above_valence_band_eV": 1.68, "below_conduction_band_eV": 0.17}], "formation_energy_with_fermi_level_at_valence_band_top_eV": {"+2": 1.03, "+1": 1.09, "0": 1.56, "-1": 3.17, "-2": 4.86}, "formation_energy_with_fermi_level_in_mid_gap_eV": 1.56, "growth_for_these_energies": {"favours_the_defect": "most", "chemical_potentials_from_elements_at_0_K_eV": {"Se": 0.0, "Cd": -1.45}, "in_equilibrium_with": ["the phases into which the crystal would decompose, in its place", "elemental Se", "solid ZnSe from the Materials Project"]}, "opposite_growth": {"chemical_potentials_from_elements_at_0_K_eV": {"Se": -1.45, "Cd": 0.0}, "in_equilibrium_with": ["the phases into which the crystal would decompose, in its place", "elemental Cd", "solid ZnSe from the Materials Project"], "adds_to_formation_energy_eV": 2.91}, "unpaired_electrons": {"+2": 0, "+1": 1, "0": 0, "-1": 1, "-2": 0}, "capture_of_a_carrier": {"charge_before": 1, "captures": "electron", "zero_phonon_line_eV": 1.38, "relaxation_energy_eV": 0.55, "mean_phonon_energy_meV": 19, "huang_rhys_factor": 29.4, "classical_barrier_to_nonradiative_capture_eV": 0.31, "emission_peak_if_radiative_eV": 0.83, "emission_width_at_300_K_eV": 0.41}}, "structure": {"cell": {"a": 13.726, "b": 4.123, "c": 7.23, "beta": 99.62}, "sites": [["Cd", "2a", 0, 0, 0], ["Cd", "2a", 0.2438, 0, 0.7335], ["Zn", "2a", 0.4926, 0, 0.484], ["Zn", "2a", 0.7485, 0, 0.2447], ["Se", "2a", 0.1949, 0, 0.0709], ["Se", "2a", 0.4381, 0, 0.7878], ["Se", "2a", 0.6731, 0, 0.5285], ["Se", "2a", 0.9295, 0, 0.3179]], "relaxed_in": "r²SCAN+rVV10", "starting_structure": "a calculated one from the Alexandria database"}, "ground_state": {"method": "r²SCAN+rVV10", "program": "our DFT code", "energy_above_hull_meV_per_atom": 10, "magnetic_order": "none"}, "notes_on_the_results": {"notes": ["Aligned by the mean electrostatic potential, HSE06's valence-band top lies 0.29 eV below r²SCAN+rVV10's, and its conduction-band bottom 0.25 eV above r²SCAN+rVV10's, whose gap is 1.30 eV with the supercell's settings. Unless it is said below, a deep level stays put while those edges move, so its depth changes by that edge's shift.", "At a charge of +2, it has 4 Se at 2.52 to 2.70 Å, where Cd had 4 Se at 2.63 Å. At a charge of +1, with one unpaired electron and 74% of the atoms' spin on two Se, it has 3 Se at 2.49 to 2.75 Å, where Cd had 4 Se at 2.63 Å (of which 1 Se is now 3.10 Å away), and lies 0.5 Å off the site. At a charge of 0, it has 3 Se at 2.51 to 2.71 Å, where Cd had 4 Se at 2.63 Å (of which 1 Se is now 3.45 Å away), and lies 0.9 Å off the site. At a charge of −1, with one unpaired electron and 54% of the atoms' spin on one Se, it has 2 Se at 2.43 to 2.83 Å and 1 Zn at 2.76 Å, where Cd had 4 Se at 2.63 Å (of which 2 Se are now 3.01 to 3.39 Å away), and lies 1.2 Å off the site. At a charge of −2, it has 2 Se at 2.47 to 2.81 Å and 1 Zn at 2.48 Å, where Cd had 4 Se at 2.63 Å (of which 2 Se are now 3.45 to 3.48 Å away), and lies 1.5 Å off the site, and one Se atom has moved 1.0 Å away from the defect's site.", "These energies put the crystal 10 meV per atom above its competing phases of other formulas, which is within the functional's error, so it is taken as level with them, which narrows the chemical potentials' range or fixes them.", "At a charge of +1 the defect can capture an electron from the conduction-band bottom, which frees 1.38 eV. The atoms then move, by 4.5 amu^½ Å in mass-weighted distance, and give 0.55 eV to phonons, so the emission peaks at 0.83 eV. Of that relaxation, 0.09 eV is the correction for the cell's size, mostly for the ions' polarisation beyond it. The motion and its forces are only those within the cell. By the forces that set off that motion, the phonons' mean energy is 19 meV, and so the Huang–Rhys factor is 29. That makes the band 0.24 eV wide at half its height in the cold, and 0.41 eV at 300 K. The two states' parabolas cross 0.31 eV up, which is the classical barrier to capture without light. Any error in HSE06's gap passes into these energies. Stiff modes rule the phonons' mean energy, so the Huang–Rhys factor is a lower bound. In our tests in GaN, this method's emission peaks were 0.15 to 0.9 eV too low.", "That near the valence-band top, and at so high a charge, (+2/+1) may not lie in the gap at all, given the error of the correction for the cell's size. That near the conduction-band bottom, and at so high a charge, (−1/−2) may not lie in the gap at all, given the error of the correction for the cell's size.", "The level (+2/+1) lies inside r²SCAN's own valence band, and would leave the gap if it moved with that edge to HSE06's. The level (0/−1) lies inside r²SCAN's own conduction band, and would leave the gap if it moved with that edge to HSE06's. The level (−1/−2) lies inside r²SCAN's own conduction band, and would leave the gap if it moved with that edge to HSE06's. The charge −1 is stable by only 0.03 eV, which is within this method's error, so it may not be stable at all. Places off the site weren't searched at a charge of +4, and so small an ion may lie lower at one. Only the nearest neighbours are listed, so longer bonds may be left out.", "The remaining notes are on the crystal's structure and ground state.", "Another structure of this formula, one built by analogy in space group I-42d, lies 5 meV per atom below the crystal."]}, "run_times": {"this_property": ["Our DFT code, r²SCAN single point, 2 runs (8 atoms): 9 s (48 k-points) and 24 s (200 k-points) on 4 vCPUs (AMD EPYC).", "Our DFT code, r²SCAN single point with band energies, 3 runs (8 atoms): from 8 s (48 k-points, bands at 5 k-points) to 26 s (48 k-points, bands at 108 k-points) on 4 vCPUs (AMD EPYC), summing to 51 s.", "Our DFT code, HSE06 single point (8 atoms, 80 k-points): 1.8 min on 16 vCPUs (AMD EPYC).", "Our DFT code, r²SCAN DFPT Γ-point phonons, permittivity and Born charges with their ground state (8 atoms, 128 k-points, 363-point k-mesh for the density and further k-points of its own for the field's response): 2.2 min on 16 vCPUs (AMD EPYC).", "pydefect, finite-size charge corrections, 25 runs: 2 to 3 s each on 4 vCPUs, summing to 58 s.", "Its runs, timed or not, include those on the perfect crystal, and any on an element, but not those behind its hull of competing phases."]}}